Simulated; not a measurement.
{"formula": "CsK2InO3", "space_group": "C2/m", "property": "electric field gradients and quadrupole couplings", "method": {"name": "r²SCAN", "program": "dft", "known_error": "In our tests on 74 crystals, 83 quadrupole couplings of various elements lay typically 10% from the measured ones, and within 25% four times in five, though small ones can be far off."}, "notes": ["The gradients are for atoms at rest. Vzz is the tensor's principal value of largest size. A coupling is the size of eQVzz/h, for the isotope's tabulated quadrupole moment Q (Stone, IAEA, INDC(NDS)-0833, 2021). A site's number counts its element's sites in the structure's order.", "Spin–orbit coupling is left out, which can move the gradients at and beside In. In our tests it moved some heavy elements' by next to nothing, and Bi's in Bi₂Se₃ by over half.", "The remaining notes are on the crystal's structure and ground state.", "The gap in r²SCAN is typically 20 to 30% too narrow, by our tests."], "caution": "Some of these results are doubtful; see the notes after them.", "structure": {"cell": {"a": 7.341, "b": 12.133, "c": 6.945, "beta": 99.05}, "sites": [["Cs", "4g", 0, 0.1907, 0], ["K", "4h", 0, 0.2514, 0.5], ["K", "4i", 0.3763, 0, 0.1527], ["In", "4i", 0.1878, 0, 0.6346], ["O", "4i", 0.0953, 0, 0.3296], ["O", "8j", 0.1774, 0.3624, 0.2515]], "relaxed_in": "r²SCAN", "starting_structure": "a calculated one, made by putting other elements into a structure from the Materials Project or the Crystallography Open Database and relaxing it with the learned potential PET-OMat"}, "values": {"sites": {"Cs": {"Vzz_1e21_V_per_m2": 6.35, "asymmetry": 0.07, "isotope": "133Cs", "quadrupole_coupling_size_MHz": 0.527, "highest_NQR_line_MHz": 0.113}, "K1": {"Vzz_1e21_V_per_m2": -2.29, "asymmetry": 0.36, "isotope": "39K", "quadrupole_coupling_size_MHz": 3.34, "highest_NQR_line_MHz": 1.71}, "K2": {"Vzz_1e21_V_per_m2": -3.27, "asymmetry": 0.12, "isotope": "39K", "quadrupole_coupling_size_MHz": 4.77, "highest_NQR_line_MHz": 2.39}, "In": {"Vzz_1e21_V_per_m2": 15.3, "asymmetry": 0.13, "Vzz_axis": "at 90° to its shortest bond (to O)", "isotope": "115In", "quadrupole_coupling_size_MHz": 286, "highest_NQR_line_MHz": 47.6}, "O1": {"Vzz_1e21_V_per_m2": 4.99, "asymmetry": 0.89, "isotope": "17O", "quadrupole_coupling_size_MHz": 3.09, "highest_NQR_line_MHz": 0.831}, "O2": {"Vzz_1e21_V_per_m2": 6.74, "asymmetry": 0.1, "isotope": "17O", "quadrupole_coupling_size_MHz": 4.17, "highest_NQR_line_MHz": 1.25}}}, "ground_state": {"method": "r²SCAN", "program": "dft", "energy_above_hull_meV_per_atom": 25, "magnetic_order": "none"}, "notes_on_the_results": {"notes": ["By Löwdin's projections, In's p orbital along the axis of Vzz holds 0.44 electrons, and the two across it 0.46 each on average. These counts move charge from anions to cations, so they compare only between sites with like neighbours, and to about 0.03 electron. In our tests an imbalance of under 0.2 electron followed the gradient poorly.", "Where the asymmetry is near 1, Vzz's sign and axis say little."]}, "run_times": {"this_property": ["r²SCAN single point with electric field gradients (14 atoms, 128 k-points): 37 s on 4 vCPUs (Intel Xeon).", "r²SCAN single point (14 atoms, 128 k-points): 54 s on 4 vCPUs (Intel Xeon).", "Together these used 6.1 vCPU-minutes."]}}